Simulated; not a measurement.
{"formula": "C24H32I6N4Pb", "space_group": "P-1", "property": "electric field gradients and quadrupole couplings", "method": {"name": "r²SCAN+rVV10", "program": "dft", "known_error": "In our tests on 74 crystals, 83 quadrupole couplings of various elements lay typically 10% from the measured ones, and within 25% four times in five, though small ones can be far off."}, "notes": ["The gradients are for atoms at rest. Vzz is the tensor's principal value of largest size. A coupling is the size of eQVzz/h, for the isotope's tabulated quadrupole moment Q (Stone, IAEA, INDC(NDS)-0833, 2021). A site's number counts its element's sites in the structure's order.", "Spin–orbit coupling is left out, which can move the gradients at and beside Pb and I. In our tests it moved some heavy elements' by next to nothing, and Bi's in Bi₂Se₃ by over half.", "We haven't compared a gradient at Pb with measurement, so the known error doesn't cover it.", "Our tests had no ²H, and no ¹⁴N in a molecule. Where water or a CH₃, NH₃ or NH₄ group turns, a measured coupling is an average, and can be far smaller.", "The remaining notes are on the crystal's structure and ground state.", "Without spin–orbit coupling, the gap in r²SCAN+rVV10 of a halide of Tl or Pb is typically about 10% too narrow.", "With spin–orbit coupling a gap in r²SCAN+rVV10 is usually too narrow, so it needn't be nearer the real one than the gap without."], "caution": "Some of these results are doubtful; see the notes after them.", "values": {"sites": {"N1": {"Vzz_1e21_V_per_m2": -1.81, "asymmetry": 0.8, "isotope": "14N", "quadrupole_coupling_size_MHz": 0.893, "highest_NQR_line_MHz": 0.848}, "N2": {"Vzz_1e21_V_per_m2": 1.75, "asymmetry": 0.26, "isotope": "14N", "quadrupole_coupling_size_MHz": 0.867, "highest_NQR_line_MHz": 0.707}, "H1": {"Vzz_1e21_V_per_m2": 2.51, "asymmetry": 0.04, "isotope": "2H", "quadrupole_coupling_size_MHz": 0.173, "highest_NQR_line_MHz": 0.132}, "H2": {"Vzz_1e21_V_per_m2": 2.87, "asymmetry": 0.05, "isotope": "2H", "quadrupole_coupling_size_MHz": 0.198, "highest_NQR_line_MHz": 0.151}, "H3": {"Vzz_1e21_V_per_m2": 2.83, "asymmetry": 0.05, "isotope": "2H", "quadrupole_coupling_size_MHz": 0.196, "highest_NQR_line_MHz": 0.149}, "H4": {"Vzz_1e21_V_per_m2": 2.8, "asymmetry": 0.09, "isotope": "2H", "quadrupole_coupling_size_MHz": 0.193, "highest_NQR_line_MHz": 0.149}, "H5": {"Vzz_1e21_V_per_m2": 2.78, "asymmetry": 0.05, "isotope": "2H", "quadrupole_coupling_size_MHz": 0.192, "highest_NQR_line_MHz": 0.147}, "H6": {"Vzz_1e21_V_per_m2": 2.8, "asymmetry": 0.06, "isotope": "2H", "quadrupole_coupling_size_MHz": 0.193, "highest_NQR_line_MHz": 0.148}, "H7": {"Vzz_1e21_V_per_m2": 2.72, "asymmetry": 0.04, "isotope": "2H", "quadrupole_coupling_size_MHz": 0.188, "highest_NQR_line_MHz": 0.143}, "H8": {"Vzz_1e21_V_per_m2": 2.87, "asymmetry": 0.09, "isotope": "2H", "quadrupole_coupling_size_MHz": 0.198, "highest_NQR_line_MHz": 0.153}, "H9": {"Vzz_1e21_V_per_m2": 2.85, "asymmetry": 0.06, "isotope": "2H", "quadrupole_coupling_size_MHz": 0.197, "highest_NQR_line_MHz": 0.15}, "H10": {"Vzz_1e21_V_per_m2": 2.87, "asymmetry": 0.05, "isotope": "2H", "quadrupole_coupling_size_MHz": 0.199, "highest_NQR_line_MHz": 0.151}, "H11": {"Vzz_1e21_V_per_m2": 2.6, "asymmetry": 0.05, "isotope": "2H", "quadrupole_coupling_size_MHz": 0.179, "highest_NQR_line_MHz": 0.137}, "H12": {"Vzz_1e21_V_per_m2": 2.77, "asymmetry": 0.03, "isotope": "2H", "quadrupole_coupling_size_MHz": 0.192, "highest_NQR_line_MHz": 0.145}, "H13": {"Vzz_1e21_V_per_m2": 2.89, "asymmetry": 0.04, "isotope": "2H", "quadrupole_coupling_size_MHz": 0.2, "highest_NQR_line_MHz": 0.152}, "H14": {"Vzz_1e21_V_per_m2": 2.62, "asymmetry": 0.08, "isotope": "2H", "quadrupole_coupling_size_MHz": 0.181, "highest_NQR_line_MHz": 0.139}, "H15": {"Vzz_1e21_V_per_m2": 2.64, "asymmetry": 0.07, "isotope": "2H", "quadrupole_coupling_size_MHz": 0.182, "highest_NQR_line_MHz": 0.14}, "H16": {"Vzz_1e21_V_per_m2": 2.64, "asymmetry": 0.09, "isotope": "2H", "quadrupole_coupling_size_MHz": 0.183, "highest_NQR_line_MHz": 0.141}, "Pb": {"Vzz_1e21_V_per_m2": 9.71, "asymmetry": 0.17}, "C1": {"Vzz_1e21_V_per_m2": 2.82, "asymmetry": 0.26}, "C2": {"Vzz_1e21_V_per_m2": 2.86, "asymmetry": 0.14}, "C3": {"Vzz_1e21_V_per_m2": 3.24, "asymmetry": 0.21}, "C4": {"Vzz_1e21_V_per_m2": 3.19, "asymmetry": 0.9}, "C5": {"Vzz_1e21_V_per_m2": 2.8, "asymmetry": 0.26}, "C6": {"Vzz_1e21_V_per_m2": 2.4, "asymmetry": 0.31}, "C7": {"Vzz_1e21_V_per_m2": 3.14, "asymmetry": 0.26}, "C8": {"Vzz_1e21_V_per_m2": 2.45, "asymmetry": 0.38}, "C9": {"Vzz_1e21_V_per_m2": 3.19, "asymmetry": 0.14}, "C10": {"Vzz_1e21_V_per_m2": 3.28, "asymmetry": 0.08}, "C11": {"Vzz_1e21_V_per_m2": 4.19, "asymmetry": 0.31}, "C12": {"Vzz_1e21_V_per_m2": 4.03, "asymmetry": 0.41}, "I1": {"Vzz_1e21_V_per_m2": -16.1, "asymmetry": 0.98, "isotope": "127I", "quadrupole_coupling_size_MHz": 268, "highest_NQR_line_MHz": 71.2}, "I2": {"Vzz_1e21_V_per_m2": 14.2, "asymmetry": 0.79, "Vzz_axis": "at 82° to the line to its nearest atom, an H", "isotope": "127I", "quadrupole_coupling_size_MHz": 236, "highest_NQR_line_MHz": 64.6}, "I3": {"Vzz_1e21_V_per_m2": 11.6, "asymmetry": 0.67, "Vzz_axis": "at 87° to the line to its nearest atom, an H", "isotope": "127I", "quadrupole_coupling_size_MHz": 193, "highest_NQR_line_MHz": 53.9}}}, "structure": {"cell": {"a": 8.366, "b": 8.674, "c": 12.772, "alpha": 80.29, "beta": 79.21, "gamma": 62.34}, "sites": [["N", "2i", 0.2342, 0.5469, 0.7481], ["N", "2i", 0.3788, 0.2539, 0.9414], ["H", "2i", 0.147, 0.4923, 0.7846], ["H", "2i", 0.1569, 0.921, 0.4405], ["H", "2i", 0.185, 0.6636, 0.7814], ["H", "2i", 0.1814, 0.8456, 0.6365], ["H", "2i", 0.1766, 0.7033, 0.3314], ["H", "2i", 0.2328, 0.405, 0.3135], ["H", "2i", 0.2419, 0.293, 0.9395], ["H", "2i", 0.2722, 0.2449, 0.7031], ["H", "2i", 0.2972, 0.1071, 0.3926], ["H", "2i", 0.3147, 0.0307, 0.5895], ["H", "2i", 0.3603, 0.5044, 0.9356], ["H", "2i", 0.4017, 0.2249, 0.0209], ["H", "2i", 0.4546, 0.1398, 0.9045], ["H", "2i", 0.4181, 0.663, 0.0969], ["H", "2i", 0.4818, 0.3158, 0.7306], ["H", "2i", 0.5013, 0.5075, 0.7403], ["Pb", "1a", 0, 0, 0], ["C", "2i", 0.18, 0.7914, 0.4768], ["C", "2i", 0.1943, 0.7493, 0.5871], ["C", "2i", 0.1923, 0.6694, 0.416], ["C", "2i", 0.2206, 0.586, 0.6327], ["C", "2i", 0.2238, 0.499, 0.4616], ["C", "2i", 0.2377, 0.4538, 0.5738], ["C", "2i", 0.2438, 0.3705, 0.3985], ["C", "2i", 0.2673, 0.2832, 0.618], ["C", "2i", 0.278, 0.2045, 0.4432], ["C", "2i", 0.2884, 0.1615, 0.5537], ["C", "2i", 0.4262, 0.4323, 0.7732], ["C", "2i", 0.4394, 0.3893, 0.8915], ["I", "2i", 0.0751, 0.6122, 0.1131], ["I", "2i", 0.1868, 0.0536, 0.1791], ["I", "2i", 0.3685, 0.8581, 0.8387]], "relaxed_in": "r²SCAN+rVV10", "starting_structure": "a measured one from the Crystallography Open Database"}, "ground_state": {"method": "r²SCAN+rVV10", "program": "dft", "energy_above_hull_meV_per_atom": 127, "magnetic_order": "none"}, "notes_on_the_results": {"notes": ["By Löwdin's projections, I1's p orbital along the axis of Vzz holds 1.93 electrons, and the two across it 1.80 each on average; I2's p orbital along the axis of Vzz holds 1.75 electrons, and the two across it 1.91 each on average; I3's p orbital along the axis of Vzz holds 1.76 electrons, and the two across it 1.90 each on average. These counts move charge from anions to cations, so they compare only between sites with like neighbours, and to about 0.03 electron. In our tests an imbalance of under 0.2 electron followed the gradient poorly.", "Where the asymmetry is near 1, Vzz's sign and axis say little.", "The remaining notes are on the crystal's structure and ground state.", "The ground state's band edges weren't searched for again with spin–orbit coupling, so its gap with that may be too wide."]}, "run_times": {"this_property": ["r²SCAN+rVV10 single point with electric field gradients (67 atoms, 60 k-points): 98 s on 16 vCPUs (Intel Xeon).", "r²SCAN+rVV10 single point (67 atoms, 60 k-points): 72 s on 16 vCPUs (Intel Xeon).", "Together these used 45 vCPU-minutes."]}}